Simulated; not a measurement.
{"material": "amorphous SiO₂/largely crystalline HfO₂ with an oxide layer of 75% Po and 25% Ta", "family": "dipole layers between amorphous silica and largely crystalline hafnia", "design": {"dopant": "Po", "codopant": "Ta", "share": 25}, "added_cations_1e14_per_cm2": {"Po": 5.44, "Ta": 1.81}, "method": "Learned potentials made this structure. NEP89 quenched the two films, and PET-MAD relaxed them, and then, with every mass set to 25 u, melted the middle of the stack at 5000 K, held it at 3200 K for 4.5 ps, cooled it to 1400 K in 9 ps and then to 100 K, and relaxed it. r²SCAN at 500 eV (PAW, Γ point, dipole correction) then relaxed it for up to 12 steps, towards 0.12 eV/Å. Atoms tagged 0 stayed where the potentials put them, and those tagged 2 moved as one body. The undoped stacks' and crystalline oxides' values were calculated beforehand in the DFT code, with the same PAW files. A threshold shift is the vacuum step of a blank, which is the same stack with a layer of HfO₂, less this stack's.", "check_against_measurements": "This method missed its check: for six elements, differences between mean shifts were 0.32 V off, where 0.25 was allowed and predicting no change gives 0.44. That supports a large change's direction, and not its size. The other quantities are unchecked. No measured shift was compared for Po.", "limits": "There is no silicon channel, gate metal or fixed charge, and the layer was put at the interface by hand. The potentials have no explicit long-range electrostatics. PET-MAD's energies favour large dipoles more than r²SCAN's do, so it probably exaggerates differences between layers. The slab's free faces can set its gap. The melt's height is fixed by an assumed volume for each oxide, which the added thickness mostly repeats.", "note": "This is one small glass. Its step scatters from glass to glass by 0.6 to 1.2 V, depending on the layer, so only the mean of many is a prediction. A state's shares are as the DFT code divides it among the atoms, and another division would give other shares.", "zero_of_the_shifts": "The blank only adds HfO₂ to HfO₂, which should shift nothing, yet its vacuum step lies 0.26 ± 0.05 V from that of the stack with no layer, for an unknown cause. So the zero of these shifts is unsure by about that much, and those from the blank were mostly more negative than the measured ones.", "threshold_shift_of_all_cells_V": {"mean": -0.857, "standard_error": 0.063, "cells": 126, "mean_from_the_stack_with_no_layer": -0.587}, "r2SCAN": {"vacuum_step_hafnia_less_silica_eV": -0.932, "slab_gap_eV": 2.957, "highest_filled_state_shares": {"O": 0.95, "Si": 0.0, "Hf": 0.05, "Po": 0.0, "Ta": 0.0}, "lowest_empty_state_shares": {"O": 0.47, "Si": 0.0, "Hf": 0.05, "Po": 0.47, "Ta": 0.01}, "threshold_shift_V": -0.364, "largest_force_left_eV_per_angstrom": 0.171, "dopants": {"Po": {"effective_coordination_number": 3.84, "oxygen_bond_angstrom": 2.097, "share_of_its_oxygens_on_Si": 0.33, "share_of_its_oxygens_on_Hf": 0.43}, "Ta": {"effective_coordination_number": 5.52, "oxygen_bond_angstrom": 1.966, "share_of_its_oxygens_on_Si": 0.08, "share_of_its_oxygens_on_Hf": 0.67}}, "Si_O_Si_bridges": 40, "oxygens_on_one_Si": 16, "O_O_bonds": 0}, "structure_from_the_learned_potentials": {"cell_angstrom": [10.5, 10.5, 30.0], "elements": "O O Si O O O O Si O O O Si O O O Si O Si Si O O O O O O O Si O Si Si O O O Si O O Si O Si O Si O O O O Si O O Si O Si O O O O Si O O Si O O Si Si O O Si Si O Si Si O O O O Hf O O O O O O O O O Hf Hf O Hf Hf O O Hf O Hf O O O Hf O Hf Hf O O O O O O Hf Hf O O O Hf Hf O O Hf O Hf O O Hf O O O Hf O O O O Hf Hf O Hf O O O Hf O O O O Hf Hf Po Ta O O O O Po O Po O Ta O O O O O Po O O O O Po O Po O", "tags": "1000100110000110010010110010011010101111100110011111001110000100111100112212111222122212111221121121212122212211121212112222122111122211211121211111111111111111111111111", "positions_angstrom": [[6.452, 9.058, 10.101], [10.329, 9.98, 5.645], [3.38, 1.358, 6.348], [6.757, 5.049, 8.542], [0.675, 9.51, 10.22], [6.169, 8.656, 5.845], [4.841, 9.188, 8.027], [4.909, 8.136, 13.935], [3.976, 8.73, 10.419], [3.032, 5.545, 5.42], [8.821, 7.913, 5.721], [7.364, 7.682, 6.388], [7.902, 3.769, 6.573], [8.397, 7.49, 10.646], [3.109, 2.079, 10.485], [0.332, 0.782, 6.464], [10.494, 8.426, 7.754], [4.203, 2.05, 9.338], [10.331, 9.633, 8.843], [9.469, 2.91, 8.569], [0.002, 6.756, 11.967], [4.723, 3.605, 9.169], [3.742, 9.242, 13.762], [5.121, 0.746, 9.744], [10.488, 4.592, 6.865], [1.016, 7.548, 5.454], [10.233, 3.458, 9.864], [3.54, 8.05, 6.082], [9.413, 3.357, 7.009], [4.104, 7.288, 11.191], [8.867, 0.26, 18.479], [0.295, 0.471, 8.067], [0.447, 2.139, 10.521], [10.304, 8.426, 6.123], [4.729, 6.106, 10.195], [1.853, 0.997, 6.028], [6.325, 2.538, 16.965], [8.097, 5.686, 12.564], [1.832, 2.203, 11.398], [2.6, 6.991, 11.759], [5.628, 10.218, 16.988], [9.912, 2.078, 6.141], [6.963, 6.157, 6.085], [6.504, 4.297, 11.021], [0.823, 4.565, 9.344], [3.625, 4.202, 6.186], [1.872, 6.428, 7.586], [5.112, 7.398, 12.465], [7.781, 8.443, 9.475], [6.307, 8.792, 14.405], [5.654, 4.814, 9.75], [9.177, 4.039, 10.91], [3.558, 1.579, 7.955], [3.666, 2.724, 5.497], [1.821, 3.604, 12.133], [5.043, 9.619, 9.571], [4.983, 4.953, 16.591], [4.324, 0.111, 5.881], [2.386, 6.914, 6.102], [5.187, 4.408, 6.554], [7.48, 7.823, 7.988], [8.903, 7.038, 12.157], [4.714, 9.126, 6.426], [2.556, 3.998, 7.41], [9.308, 9.467, 15.98], [7.889, 4.245, 11.856], [1.328, 7.335, 12.71], [6.679, 0.925, 16.732], [6.7, 4.818, 6.931], [1.29, 4.928, 7.822], [10.051, 1.476, 13.556], [8.768, 9.716, 9.256], [6.391, 5.685, 24.516], [1.141, 8.439, 22.755], [2.866, 0.181, 14.811], [1.132, 5.712, 22.564], [0.043, 4.525, 17.827], [1.355, 9.919, 15.784], [8.042, 8.38, 19.549], [4.645, 8.441, 22.743], [4.643, 0.466, 22.558], [6.391, 0.435, 24.511], [2.72, 4.97, 18.619], [2.888, 5.687, 24.509], [9.894, 9.559, 23.052], [8.139, 1.722, 24.148], [2.468, 9.753, 20.881], [8.14, 6.971, 24.145], [1.564, 1.143, 20.593], [7.711, 3.339, 17.258], [2.994, 4.596, 21.046], [4.641, 1.724, 24.142], [4.64, 3.19, 22.753], [7.925, 8.085, 15.335], [8.178, 5.588, 18.74], [9.891, 8.124, 24.58], [2.529, 2.15, 14.815], [8.34, 10.451, 20.399], [6.389, 8.126, 24.567], [4.748, 5.592, 20.486], [4.64, 6.976, 24.137], [3.818, 4.462, 13.746], [6.388, 2.876, 24.576], [3.407, 1.811, 20.318], [1.137, 3.187, 22.752], [9.888, 5.682, 24.516], [8.147, 8.436, 22.755], [1.076, 8.591, 19.886], [9.886, 4.306, 23.045], [9.887, 2.874, 24.573], [6.246, 7.027, 20.719], [9.706, 4.563, 20.9], [8.763, 5.146, 16.802], [2.887, 4.307, 23.045], [10.05, 9.529, 20.973], [2.894, 8.126, 24.566], [6.091, 8.408, 19.234], [9.894, 0.434, 24.524], [0.834, 7.915, 15.917], [1.116, 0.247, 18.872], [2.888, 2.875, 24.572], [2.894, 9.559, 23.041], [8.146, 0.46, 22.567], [4.642, 5.711, 22.56], [2.345, 7.056, 20.096], [1.139, 1.723, 24.144], [2.895, 0.435, 24.509], [1.451, 6.799, 14.234], [4.558, 6.91, 14.992], [4.771, 6.777, 18.661], [5.25, 1.336, 19.899], [6.391, 4.308, 23.047], [8.137, 3.183, 22.752], [1.138, 6.973, 24.144], [6.326, 9.907, 20.76], [2.56, 7.489, 16.794], [8.138, 5.71, 22.563], [1.275, 5.389, 20.314], [1.023, 3.104, 19.675], [9.659, 6.849, 16.089], [1.136, 0.464, 22.563], [7.295, 6.182, 15.763], [6.397, 9.559, 23.042], [8.346, 6.482, 20.445], [10.465, 10.34, 12.072], [10.32, 10.462, 17.357], [1.764, 0.826, 12.309], [5.301, 2.494, 18.237], [6.456, 8.796, 17.103], [8.717, 8.058, 13.399], [1.928, 4.022, 14.184], [4.294, 10.458, 16.124], [1.618, 3.242, 17.628], [0.436, 8.575, 17.919], [3.582, 6.026, 17.26], [2.315, 4.791, 16.218], [10.322, 6.945, 20.321], [1.058, 8.944, 13.052], [9.837, 1.542, 20.737], [7.282, 1.792, 20.143], [8.573, 2.274, 14.664], [9.395, 4.026, 15.13], [6.156, 4.36, 20.861], [5.979, 2.958, 15.409], [5.121, 10.241, 18.592], [9.057, 3.022, 19.582], [7.688, 3.076, 12.95], [5.61, 5.02, 14.664], [0.051, 1.773, 16.822]]}, "structure_after_r2SCAN": {"cell_angstrom": [10.5, 10.5, 30.0], "elements": "O O Si O O O O Si O O O Si O O O Si O Si Si O O O O O O O Si O Si Si O O O Si O O Si O Si O Si O O O O Si O O Si O Si O O O O Si O O Si O O Si Si O O Si Si O Si Si O O O O Hf O O O O O O O O O Hf Hf O Hf Hf O O Hf O Hf O O O Hf O Hf Hf O O O O O O Hf Hf O O O Hf Hf O O Hf O Hf O O Hf O O O Hf O O O O Hf Hf O Hf O O O Hf O O O O Hf Hf Po Ta O O O O Po O Po O Ta O O O O O Po O O O O Po O Po O", "tags": "1000100110000110010010110010011010101111100110011111001110000100111100112212111222122212111221121121212122212211121212112222122111122211211121211111111111111111111111111", "positions_angstrom": [[6.477, 9.07, 10.104], [10.329, 9.98, 5.645], [3.38, 1.358, 6.348], [6.757, 5.049, 8.542], [0.626, 9.501, 10.248], [6.169, 8.656, 5.845], [4.841, 9.188, 8.027], [4.89, 8.237, 13.8], [4.005, 8.788, 10.404], [3.032, 5.545, 5.42], [8.821, 7.913, 5.721], [7.364, 7.682, 6.388], [7.902, 3.769, 6.573], [8.462, 7.474, 10.474], [3.172, 1.953, 10.48], [0.332, 0.782, 6.464], [10.494, 8.426, 7.754], [4.243, 2.041, 9.317], [10.331, 9.633, 8.843], [9.469, 2.91, 8.569], [0.017, 6.784, 11.846], [4.723, 3.605, 9.169], [3.698, 9.296, 13.583], [5.224, 0.774, 9.682], [10.488, 4.592, 6.865], [1.016, 7.548, 5.454], [10.256, 3.435, 9.862], [3.54, 8.05, 6.082], [9.413, 3.357, 7.009], [4.108, 7.31, 11.099], [8.941, 0.577, 18.095], [0.295, 0.471, 8.067], [0.478, 2.089, 10.478], [10.304, 8.426, 6.123], [4.739, 6.133, 10.117], [1.853, 0.997, 6.028], [6.342, 2.785, 16.659], [8.113, 5.809, 12.452], [1.871, 2.168, 11.344], [2.571, 7.035, 11.565], [5.721, 10.482, 16.667], [9.912, 2.078, 6.141], [6.963, 6.157, 6.085], [6.516, 4.332, 11.015], [0.834, 4.55, 9.34], [3.625, 4.202, 6.186], [1.872, 6.428, 7.586], [5.063, 7.362, 12.409], [7.792, 8.489, 9.421], [6.309, 8.914, 14.132], [5.658, 4.822, 9.738], [9.206, 4.014, 10.916], [3.558, 1.579, 7.955], [3.666, 2.724, 5.497], [1.878, 3.62, 11.952], [5.085, 9.648, 9.55], [5.235, 5.162, 16.398], [4.324, 0.111, 5.881], [2.386, 6.914, 6.102], [5.187, 4.408, 6.554], [7.48, 7.823, 7.988], [8.932, 7.12, 11.992], [4.714, 9.126, 6.426], [2.556, 3.998, 7.41], [9.376, 9.77, 15.576], [7.919, 4.314, 11.842], [1.344, 7.362, 12.558], [6.778, 1.187, 16.444], [6.7, 4.818, 6.931], [1.29, 4.928, 7.822], [10.095, 1.613, 13.326], [8.758, 9.772, 9.209], [6.488, 5.916, 24.101], [1.238, 8.67, 22.34], [2.964, 0.448, 14.471], [1.23, 5.943, 22.149], [0.268, 4.926, 17.541], [1.471, 10.246, 15.481], [8.138, 8.632, 19.171], [4.742, 8.672, 22.328], [4.741, 0.697, 22.143], [6.488, 0.666, 24.096], [2.967, 5.194, 18.243], [2.986, 5.918, 24.094], [9.991, 9.79, 22.638], [8.236, 1.953, 23.733], [2.538, 9.993, 20.438], [8.237, 7.202, 23.73], [1.626, 1.404, 20.198], [7.76, 3.612, 16.785], [3.08, 4.857, 20.649], [4.738, 1.955, 23.727], [4.737, 3.421, 22.338], [7.971, 8.317, 15.066], [8.297, 5.799, 18.367], [9.988, 8.355, 24.165], [2.66, 2.413, 14.594], [8.452, 10.694, 20.006], [6.486, 8.358, 24.152], [4.826, 5.803, 20.056], [4.738, 7.207, 23.722], [3.958, 4.693, 13.409], [6.486, 3.107, 24.162], [3.474, 2.068, 19.941], [1.234, 3.418, 22.337], [9.985, 5.913, 24.101], [8.244, 8.667, 22.34], [1.163, 8.809, 19.468], [9.983, 4.537, 22.63], [9.985, 3.105, 24.158], [6.345, 7.247, 20.321], [9.748, 4.788, 20.489], [8.952, 5.444, 16.454], [2.984, 4.538, 22.63], [10.164, 9.803, 20.551], [2.991, 8.357, 24.151], [6.186, 8.664, 18.886], [9.991, 0.665, 24.109], [0.946, 8.222, 15.496], [1.197, 0.608, 18.426], [2.985, 3.106, 24.157], [2.991, 9.79, 22.626], [8.244, 0.691, 22.152], [4.739, 5.942, 22.145], [2.408, 7.28, 19.638], [1.236, 1.954, 23.729], [2.992, 0.666, 24.094], [1.567, 6.776, 14.041], [4.599, 7.073, 14.947], [4.846, 7.101, 18.282], [5.313, 1.539, 19.626], [6.488, 4.539, 22.632], [8.234, 3.414, 22.338], [1.235, 7.204, 23.729], [6.422, 10.164, 20.384], [2.588, 7.762, 16.472], [8.235, 5.942, 22.148], [1.348, 5.624, 19.91], [1.173, 3.399, 19.33], [9.769, 7.168, 15.757], [1.233, 0.695, 22.148], [7.445, 6.396, 15.42], [6.494, 9.79, 22.627], [8.429, 6.714, 20.072], [10.455, 10.384, 12.091], [10.394, 10.735, 16.975], [1.819, 0.814, 12.313], [5.386, 2.724, 17.969], [6.576, 9.069, 16.765], [8.745, 8.283, 13.1], [2.075, 4.261, 13.922], [4.43, 10.706, 15.754], [1.841, 3.629, 17.361], [0.498, 8.866, 17.518], [3.793, 6.374, 16.794], [2.583, 5.032, 15.882], [10.399, 7.198, 19.955], [0.993, 8.916, 13.102], [9.923, 1.823, 20.33], [7.37, 2.059, 19.795], [8.875, 2.45, 14.681], [9.696, 4.264, 14.899], [6.257, 4.591, 20.439], [5.799, 3.08, 15.141], [5.186, 10.485, 18.25], [9.066, 3.262, 19.218], [7.726, 3.293, 13.056], [5.728, 5.047, 14.444], [0.009, 2.022, 16.296]]}, "run_times": ["melt and quench of 2 cells with the learned potential PET-MAD, 64 runs (169 atoms): 2,143 to 4,948 s each on 4 vCPUs (AMD EPYC, Intel Xeon).", "r²SCAN relaxation, 128 runs (169 atoms): 543 to 2,041 s each on 16 vCPUs (AMD EPYC, Intel Xeon).", "HSE06 single point, 4 runs (169 atoms): 779 to 1,603 s each on 16 vCPUs (AMD EPYC)."]}